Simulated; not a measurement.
{"material": "amorphous SiO₂/largely crystalline HfO₂ with an oxide layer of 75% Al and 25% Nb", "family": "dipole layers between amorphous silica and largely crystalline hafnia", "design": {"dopant": "Nb", "codopant": "Al", "share": 75}, "added_cations_1e14_per_cm2": {"Al": 5.44, "Nb": 1.81}, "method": "Learned potentials made this structure. NEP89 quenched the two films, and PET-MAD relaxed them, and then, with every mass set to 25 u, melted the middle of the stack at 5000 K, held it at 3200 K for 4.5 ps, cooled it to 1400 K in 9 ps and then to 100 K, and relaxed it. r²SCAN at 500 eV (PAW, Γ point, dipole correction) then relaxed it for up to 12 steps, towards 0.12 eV/Å. Atoms tagged 0 stayed where the potentials put them, and those tagged 2 moved as one body. The undoped stacks' and crystalline oxides' values were calculated beforehand in the DFT code, with the same PAW files. A threshold shift is the vacuum step of a blank, which is the same stack with a layer of HfO₂, less this stack's.", "check_against_measurements": "This method missed its check: for six elements, differences between mean shifts were 0.32 V off, where 0.25 was allowed and predicting no change gives 0.44. That supports a large change's direction, and not its size. The other quantities are unchecked. Measured with Al alone, in other stacks: +40 mV for each 10¹⁴/cm² (Suarez-Segovia et al., IEEE Electron Device Letters), and +0.12 V for 0.56 nm of its oxide (Zheng et al., IEEE Transactions on Electron Devices, 2022). No measured shift was compared for Nb.", "limits": "There is no silicon channel, gate metal or fixed charge, and the layer was put at the interface by hand. The potentials have no explicit long-range electrostatics. PET-MAD's energies favour large dipoles more than r²SCAN's do, so it probably exaggerates differences between layers. The slab's free faces can set its gap. The melt's height is fixed by an assumed volume for each oxide, which the added thickness mostly repeats.", "note": "This is one small glass. Its step scatters from glass to glass by 0.6 to 1.2 V, depending on the layer, so only the mean of many is a prediction. A state's shares are as the DFT code divides it among the atoms, and another division would give other shares.", "zero_of_the_shifts": "The blank only adds HfO₂ to HfO₂, which should shift nothing, yet its vacuum step lies 0.26 ± 0.05 V from that of the stack with no layer, for an unknown cause. So the zero of these shifts is unsure by about that much, and those from the blank were mostly more negative than the measured ones.", "threshold_shift_of_all_cells_V": {"mean": 0.291, "standard_error": 0.074, "cells": 128, "mean_from_the_stack_with_no_layer": 0.556}, "r2SCAN": {"vacuum_step_hafnia_less_silica_eV": -2.301, "slab_gap_eV": 3.191, "highest_filled_state_shares": {"Si": 0.0, "O": 0.95, "Hf": 0.0, "Al": 0.05, "Nb": 0.0}, "lowest_empty_state_shares": {"Si": 0.01, "O": 0.35, "Hf": 0.14, "Al": 0.01, "Nb": 0.5}, "threshold_shift_V": 1.053, "largest_force_left_eV_per_angstrom": 0.071, "dopants": {"Al": {"effective_coordination_number": 3.97, "oxygen_bond_angstrom": 1.786, "share_of_its_oxygens_on_Si": 0.33, "share_of_its_oxygens_on_Hf": 0.44}, "Nb": {"effective_coordination_number": 4.39, "oxygen_bond_angstrom": 1.907, "share_of_its_oxygens_on_Si": 0.2, "share_of_its_oxygens_on_Hf": 0.7}}, "Si_O_Si_bridges": 44, "oxygens_on_one_Si": 8, "O_O_bonds": 0}, "structure_from_the_learned_potentials": {"cell_angstrom": [10.5, 10.5, 29.0], "elements": "Si O O O O O O Si O Si O O Si O Si Si O O O O O O O Si O Si Si Si O Si O O Si O Si O O O Si Si O O O O O O Si Si O O O O O O Si Si O O O O O Si Si O O O O Si O Si O Si Hf O O Hf O O Hf Hf Hf O O Hf O O Hf O O O O O O Hf Hf O O Hf O O O O O O O O Hf O O Hf O O Hf Hf O O Hf O O O O O O Hf O Hf O O O Hf O O O Hf Hf Hf Hf O O O O O Hf Hf O O O O O Al Al O Al O O O O O O O Nb Nb Al Al O Al", "tags": "1110101010101110100110010101011000111110100101100001110011010011010000012111122211122211212122121112111211122212212212112221211112122121212122221111111111111111111111", "positions_angstrom": [[6.657, 3.906, 11.709], [1.744, 10.32, 11.433], [1.226, 6.219, 12.785], [4.388, 4.452, 6.208], [3.025, 8.246, 12.179], [7.135, 4.186, 6.141], [8.588, 1.733, 14.56], [8.097, 5.47, 6.517], [6.535, 5.408, 12.303], [2.338, 1.19, 5.953], [6.509, 1.363, 9.932], [5.652, 2.505, 7.586], [5.13, 8.272, 9.667], [5.195, 7.074, 10.76], [0.03, 5.369, 12.115], [0.326, 8.301, 8.578], [7.732, 7.821, 11.893], [5.387, 7.601, 8.186], [7.51, 8.94, 7.119], [7.108, 0.268, 12.354], [2.361, 4.102, 13.957], [2.685, 3.723, 7.921], [7.8, 0.941, 7.71], [1.126, 2.744, 11.242], [9.202, 10.196, 5.564], [6.155, 0.235, 11.079], [0.176, 9.542, 5.895], [2.038, 5.647, 14.061], [9.549, 5.746, 5.816], [4.054, 2.165, 11.079], [7.459, 6.621, 9.824], [5.148, 8.707, 5.924], [6.307, 1.23, 8.358], [0.181, 9.492, 7.51], [2.459, 9.02, 10.83], [7.508, 2.971, 12.707], [9.408, 8.324, 9.481], [3.74, 9.078, 9.817], [7.35, 5.149, 9.202], [5.132, 10.328, 6.18], [5.162, 3.315, 11.421], [1.743, 5.409, 5.98], [5.978, 4.854, 8.422], [0.681, 4.269, 11.132], [0.517, 6.892, 7.788], [3.64, 2.026, 9.51], [3.922, 7.916, 13.478], [0.481, 6.482, 6.214], [0.49, 7.967, 5.428], [2.345, 2.781, 5.495], [3.814, 0.568, 5.635], [6.232, 9.357, 10.217], [1.42, 8.331, 9.764], [0.16, 1.968, 12.362], [2.765, 4.144, 6.35], [6.256, 7.944, 6.856], [7.539, 4.033, 10.336], [5.498, 7.63, 13.212], [8.501, 5.274, 8.092], [2.646, 2.554, 11.775], [6.557, 0.323, 5.518], [7.849, 10.387, 6.448], [6.293, 6.971, 11.971], [9.743, 6.378, 11.167], [1.267, 0.123, 5.323], [1.032, 2.266, 9.693], [5.297, 0.058, 7.806], [2.272, 2.344, 8.666], [1.971, 1.234, 7.536], [5.749, 4.013, 7.032], [7.004, 6.656, 6.237], [8.666, 7.4, 10.585], [9.94, 2.182, 23.242], [4.61, 7.596, 19.394], [3.158, 2.912, 16.189], [0.444, 5.586, 19.578], [4.544, 0.289, 16.801], [3.542, 3.931, 23.668], [2.1, 7.43, 22.146], [4.691, 5.68, 23.234], [2.742, 3.926, 17.964], [9.383, 5.96, 18.332], [4.643, 0.247, 19.56], [9.938, 5.682, 23.25], [5.94, 5.68, 21.65], [5.982, 0.429, 23.616], [0.327, 2.152, 19.556], [4.172, 2.565, 18.604], [8.79, 7.433, 23.677], [2.001, 9.519, 17.959], [8.794, 0.438, 23.676], [1.923, 0.522, 20.06], [8.791, 3.93, 23.672], [4.689, 9.177, 23.24], [0.771, 9.225, 19.477], [0.69, 9.175, 21.665], [9.272, 2.1, 17.802], [8.176, 4.024, 18.237], [2.116, 1.013, 14.158], [0.733, 3.933, 23.615], [7.083, 7.423, 20.056], [4.074, 9.139, 14.57], [1.846, 3.991, 19.929], [3.218, 9.178, 21.852], [6.771, 9.492, 17.776], [9.911, 0.421, 19.745], [9.027, 9.22, 14.889], [8.469, 2.183, 21.853], [0.734, 0.432, 23.615], [7.355, 7.432, 22.143], [6.839, 3.899, 19.949], [3.542, 7.43, 23.667], [9.941, 9.181, 23.252], [5.721, 5.976, 19.567], [8.468, 9.184, 21.865], [3.214, 5.68, 21.851], [5.197, 2.534, 16.214], [0.697, 2.181, 21.659], [4.248, 5.282, 18.054], [7.214, 0.459, 19.936], [0.688, 5.685, 21.663], [3.221, 2.179, 21.858], [5.983, 3.937, 23.615], [5.854, 2.0, 19.546], [3.543, 0.428, 23.671], [5.854, 9.085, 19.541], [9.665, 3.851, 19.689], [9.301, 7.427, 15.709], [1.198, 5.242, 17.72], [7.356, 0.433, 22.148], [1.41, 7.346, 19.97], [8.467, 5.683, 21.862], [5.982, 7.426, 23.611], [8.572, 10.396, 18.282], [7.353, 3.933, 22.143], [3.065, 0.612, 18.273], [4.689, 2.18, 23.247], [5.759, 1.581, 14.671], [5.943, 2.186, 21.664], [6.785, 5.566, 17.894], [0.732, 7.432, 23.624], [5.943, 9.176, 21.658], [2.104, 3.93, 22.142], [2.105, 0.429, 22.144], [4.664, 0.732, 11.567], [10.297, 9.793, 13.594], [1.019, 5.88, 15.321], [9.69, 4.59, 13.242], [1.59, 2.096, 18.017], [9.62, 2.901, 13.608], [9.598, 1.775, 16.056], [5.346, 7.504, 16.368], [5.424, 5.76, 16.72], [6.698, 2.48, 17.731], [9.436, 10.498, 16.369], [3.318, 6.621, 14.254], [7.036, 9.539, 14.959], [0.27, 2.704, 15.143], [9.598, 8.776, 18.531], [5.548, 4.372, 15.723], [5.428, 9.3, 15.879], [10.054, 5.882, 16.471], [1.075, 0.345, 12.964], [2.04, 2.599, 14.787], [8.959, 4.411, 16.31], [7.092, 1.498, 13.589]]}, "structure_after_r2SCAN": {"cell_angstrom": [10.5, 10.5, 29.0], "elements": "Si O O O O O O Si O Si O O Si O Si Si O O O O O O O Si O Si Si Si O Si O O Si O Si O O O Si Si O O O O O O Si Si O O O O O O Si Si O O O O O Si Si O O O O Si O Si O Si Hf O O Hf O O Hf Hf Hf O O Hf O O Hf O O O O O O Hf Hf O O Hf O O O O O O O O Hf O O Hf O O Hf Hf O O Hf O O O O O O Hf O Hf O O O Hf O O O Hf Hf Hf Hf O O O O O Hf Hf O O O O O Al Al O Al O O O O O O O Nb Nb Al Al O Al", "tags": "1110101010101110100110010101011000111110100101100001110011010011010000012111122211122211212122121112111211122212212212112221211112122121212122221111111111111111111111", "positions_angstrom": [[6.648, 3.932, 11.711], [1.735, 10.356, 11.428], [1.048, 6.386, 12.781], [4.388, 4.452, 6.208], [2.997, 8.251, 12.13], [7.135, 4.186, 6.141], [8.5, 1.682, 14.505], [8.097, 5.47, 6.517], [6.495, 5.422, 12.317], [2.338, 1.19, 5.953], [6.5, 1.368, 9.934], [5.652, 2.505, 7.586], [5.103, 8.278, 9.651], [5.159, 7.088, 10.758], [-0.029, 5.424, 12.057], [0.326, 8.301, 8.578], [7.7, 7.814, 11.871], [5.387, 7.601, 8.186], [7.51, 8.94, 7.119], [7.081, 0.276, 12.345], [2.165, 4.234, 13.887], [2.685, 3.723, 7.921], [7.8, 0.941, 7.71], [1.128, 2.816, 11.236], [9.202, 10.196, 5.564], [6.131, 0.236, 11.063], [0.176, 9.542, 5.895], [1.869, 5.786, 14.04], [9.549, 5.746, 5.816], [4.04, 2.167, 11.086], [7.402, 6.667, 9.764], [5.148, 8.707, 5.924], [6.307, 1.23, 8.358], [0.181, 9.492, 7.51], [2.44, 9.056, 10.808], [7.516, 2.984, 12.71], [9.392, 8.356, 9.465], [3.718, 9.099, 9.786], [7.344, 5.172, 9.192], [5.132, 10.328, 6.18], [5.169, 3.297, 11.448], [1.743, 5.409, 5.98], [5.978, 4.854, 8.422], [0.77, 4.363, 11.144], [0.517, 6.892, 7.788], [3.635, 2.026, 9.52], [3.86, 7.952, 13.449], [0.481, 6.482, 6.214], [0.49, 7.967, 5.428], [2.345, 2.781, 5.495], [3.814, 0.568, 5.635], [6.207, 9.357, 10.215], [1.399, 8.342, 9.774], [0.108, 2.048, 12.311], [2.765, 4.144, 6.35], [6.256, 7.944, 6.856], [7.535, 4.077, 10.352], [5.438, 7.632, 13.215], [8.501, 5.274, 8.092], [2.64, 2.575, 11.787], [6.557, 0.323, 5.518], [7.849, 10.387, 6.448], [6.248, 6.984, 11.972], [9.664, 6.333, 11.032], [1.267, 0.123, 5.323], [1.031, 2.324, 9.693], [5.297, 0.058, 7.806], [2.272, 2.344, 8.666], [1.971, 1.234, 7.536], [5.749, 4.013, 7.032], [7.004, 6.656, 6.237], [8.616, 7.421, 10.53], [9.618, 2.248, 23.17], [4.342, 7.659, 19.305], [2.957, 3.043, 16.122], [0.185, 5.652, 19.491], [4.315, 0.38, 16.733], [3.22, 3.996, 23.597], [1.777, 7.495, 22.075], [4.368, 5.745, 23.163], [2.512, 4.0, 17.886], [9.16, 6.081, 18.24], [4.368, 0.302, 19.484], [9.616, 5.747, 23.179], [5.618, 5.746, 21.578], [5.66, 0.494, 23.544], [0.073, 2.236, 19.46], [3.916, 2.64, 18.569], [8.468, 7.498, 23.605], [1.736, 9.586, 17.89], [8.471, 0.504, 23.605], [1.643, 0.604, 19.983], [8.469, 3.996, 23.6], [4.366, 9.242, 23.169], [0.503, 9.301, 19.402], [0.367, 9.24, 21.593], [9.054, 2.197, 17.697], [7.943, 4.104, 18.12], [1.988, 1.12, 14.154], [0.411, 3.998, 23.543], [6.8, 7.492, 19.988], [3.982, 9.224, 14.48], [1.574, 4.044, 19.867], [2.895, 9.244, 21.781], [6.513, 9.585, 17.716], [9.643, 0.509, 19.652], [8.892, 9.346, 14.782], [8.147, 2.248, 21.781], [0.411, 0.497, 23.543], [7.033, 7.497, 22.072], [6.573, 3.967, 19.882], [3.219, 7.495, 23.596], [9.618, 9.246, 23.18], [5.463, 6.037, 19.484], [8.146, 9.249, 21.794], [2.892, 5.745, 21.78], [4.995, 2.62, 16.129], [0.374, 2.246, 21.588], [4.022, 5.351, 17.954], [6.94, 0.516, 19.875], [0.366, 5.75, 21.591], [2.898, 2.244, 21.786], [5.66, 4.002, 23.544], [5.6, 2.07, 19.469], [3.22, 0.493, 23.6], [5.572, 9.148, 19.472], [9.396, 3.933, 19.597], [9.115, 7.544, 15.595], [0.939, 5.267, 17.655], [7.034, 0.498, 22.077], [1.134, 7.421, 19.908], [8.145, 5.748, 21.79], [5.659, 7.492, 23.539], [8.326, 10.469, 18.198], [7.031, 3.998, 22.071], [2.809, 0.675, 18.186], [4.366, 2.245, 23.176], [5.632, 1.681, 14.611], [5.62, 2.252, 21.593], [6.555, 5.644, 17.831], [0.41, 7.497, 23.553], [5.621, 9.241, 21.586], [1.782, 3.995, 22.071], [1.783, 0.494, 22.072], [4.645, 0.728, 11.568], [10.222, 9.885, 13.543], [0.875, 6.015, 15.314], [9.593, 4.631, 13.141], [1.347, 2.165, 17.92], [9.432, 2.94, 13.495], [9.496, 1.806, 15.993], [5.17, 7.598, 16.315], [5.218, 5.851, 16.629], [6.461, 2.543, 17.661], [9.306, 10.54, 16.342], [3.196, 6.699, 14.244], [6.887, 9.67, 14.945], [0.089, 2.816, 15.076], [9.325, 8.84, 18.481], [5.378, 4.449, 15.657], [5.276, 9.4, 15.846], [9.838, 5.997, 16.386], [1.012, 0.424, 12.921], [1.849, 2.729, 14.708], [8.72, 4.542, 16.215], [6.992, 1.501, 13.574]]}, "run_times": ["melt and quench of 2 cells with the learned potential PET-MAD, 64 runs (166 atoms): 2,433 to 7,485 s each on 4 vCPUs (AMD EPYC, Intel Xeon).", "r²SCAN relaxation, 128 runs (166 atoms): 93 to 1,123 s each on 16 vCPUs (AMD EPYC, Intel Xeon).", "HSE06 single point, 4 runs (166 atoms): 483 to 681 s each on 16 vCPUs (AMD EPYC)."]}